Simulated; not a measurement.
{"subject": "A step of wet etching: the Si–Si bond of SiF₃–SiH₃, attacked in water by H₂O₂ with HCl, as an oxidant, with 3 further water molecules", "context": "The cluster is a free molecule that stands for one site of silicon, with no lattice to hold it. The etchant is met in the SC-2 clean. Clusters and etchants are crossed systematically, so this needn't be a workable etch, and one step's rate isn't a film's etch rate.", "cluster_smiles": "F[Si:1](F)(F)[SiH3:2]", "etchant_smiles": "[OH:3][OH:4].Cl", "numbered_atoms": "1 is the centre, 2 leaves it, and 3 or an atom like it attacks, and parts from 4. Protons on N, O, S and halogens are free to move, so the names are of the starting forms.", "total_charge": 0, "method": {"search": "A learned potential (OrbMol-v2), with a correction for the solvent that we fitted to DFT, searched at random for the complexes, intermediates and saddles, with protons passing directly or by way of the other molecules. It kept only paths on which the named etchant breaks the named bond, though a water may bind the centre too, and which leave the cluster's other bonds whole. So an attack by another of the molecules, on another bond or on a capping group may be faster. Most of that search ran on a quicker network that we taught to copy the potential, which then refined the lowest. All structures are closed shells, so no path by way of radicals, or of the solid's own electrons and holes, was searched.", "structures_and_vibrations": "B3LYP-D4 in PySCF, in a C-PCM continuum of water with SMD's radii (but at least 2 Å for metals), then converged the lowest candidates, followed each saddle downhill to both its ends by relaxations in short steps, and gave the vibrations, by differences of its forces. Its basis is def2-SVP on H to F, and def2-TZVP on heavier atoms without the main groups' f functions, with diffuse functions on N, chalcogens and halogens. Every structure, vibration and energy here is from DFT or beyond. ", "energies": "Final energies are single points by PySCF, in the def2-TZVPD basis with density fitting, in SMD's continuum of water at 25 °C, with SMD18's radii for Br and I and at least 2 Å for each metal. Elements past Kr have def2's scalar-relativistic core potentials, and there is no other relativity, no spin–orbit coupling and no counterpoise correction. The second continuum is C-PCM, with 1.2 times the van der Waals radii (1.32 Å for H, and at least 2.4 Å for metals) and no surface tensions. The values in a vacuum are on the same structures. There most ions with two or more negative charges don't bind their last electrons, which only the basis holds in. CCSD(T) is a composite estimate of its basis limit in a vacuum, with ωB97M-V's solvation energy added: Hartree–Fock in quadruple zeta, MP2's correlation extrapolated from triple and quadruple zeta (both by PySCF), and Psi4's DLPNO-CCSD(T) less its local MP2 in triple zeta, with its normal cut-offs, but for a tight one on pairs and looser ones on triples. The bases are jun-cc-pV(n+d)Z for H, B to F and Al to Cl, cc-pwCVnZ for the d block, and aug-cc-pwCVnZ less its highest diffuse shell for the heavier p block, with core potentials from Cu on. The d block's outer cores and the heavier p block's d shells are correlated, and other cores are frozen. On 14 small reactions of ours, the local approximation was 0.014 eV (0.6% of their mean size) from canonical CCSD(T) on average, and at most 0.04 eV (3%), and bound every complex a little too weakly.", "charges_and_bond_orders": "Charges, Wiberg's bond orders (both in intrinsic atomic orbitals) and frontier levels are ωB97M-V's in SMD. Atoms are numbered by their lines in that point's own structure, and angles are in degrees.", "free_energies": "A free energy adds to each method's energy the zero-point and thermal terms of a rigid rotor and harmonic oscillator, with Grimme's free-rotor entropy for soft modes, at 1 mol/L. Each state is the lowest arrangement that was found for it, with no symmetry number or entropy of conformers, so values are for one bond. Changes of conformer and of hydrogen bonds, the moves of protons away from an intermediate's centre or within the reactants' and products' complexes, and a metal's uptake of water are all taken to be fast.", "barriers_and_rates": "The barrier is the largest rise in free energy along the path, from the separate reactants, their complex, or any intermediate that is reached before that rise's top. B3LYP-D4, with estimated thermal terms, judges which minima off the path are so reached. But where such a minimum seemed deep enough to raise the barrier, and its way in lay within about 30 kJ/mol of that top, ωB97M-V at 25 °C settles it for all methods. Every method's barrier is along the path that is lowest by ωB97M-V, which needn't be its own lowest. Rates are Eyring's, with no tunnelling or recrossing. The continuum is that of pure water at 25 °C at every temperature, which is a rough stand-in for a hot or concentrated bath, and its own entropy is counted in the energy. Bringing molecules together costs a gas's entropy here, so a barrier from the separate reactants probably grows too fast with temperature, by roughly 15 kJ/mol in 100 K, and these rates give no reliable activation energy."}, "known_errors": "These calculations missed their check against measurements, in every method. On 31 measured rates of molecules in water, ωB97M-V's barriers are 13 kJ/mol (17%) off on average, which is over a hundredfold in rate. It orders 49 of 53 clearly different pairs of molecules' rates rightly, but its differences are about as far off as the measured ones are large. Against 19 etch rates of Si, Ge and their compounds, each taken as one site's barrier, it's 27 kJ/mol (30%) off, and orders only 16 of 21 clear pairs rightly, so it doesn't predict selectivities. Its 22 activation energies are 30 kJ/mol (51%) too low on average. No molecule tested an oxidation, fluoride's attack on Si, or any bond of Si or Ge but Si–O, and nothing tested HfO₂, ZrO₂, a low-k film or any III–V compound but AlN. For Si–Si and Si–H bonds, ωB97M-V's barriers are 4 kJ/mol (5%) off on average against five etch rates of silicon, in baths with no oxidant. In our oxidations by peroxides, ωB97M-V is on average 14 kJ/mol (about 12% of the barrier) above CCSD(T) at 100 highest saddles whose O–O is over 1.7 Å, by up to 49, but on average level with it at 292 shorter ones. So a barrier with a long O–O is probably too high, and its choice between two mechanisms with unlike O–O lengths is unreliable. The products' complex is the lowest oxidised form that was found, which may lie further steps beyond the last saddle. In our own tests, three new searches in place of the one, with an earlier and less thorough way of following them up, moved 102 barriers by 4 kJ/mol (6%) on average, 13 of them by over 10, and by at most 26. Converging and vibrating the structures again in a triple-zeta basis on every atom moved 21 smaller cases' barriers by 1.2 kJ/mol (1.4%) on average, and by at most 4. The forces leave out the grid's response. Adding it, on a finer grid, moved 34 structures' free energies by 0.3 kJ/mol on average (0.4% of a typical barrier), and by at most 3.", "separate_reactants": {"about": "The zero of every level is the cluster alone at 1 mol/L, and the etchant together with its waters at 1 mol/L, each in the continuum. That leaves out the coming together of Cl⁻, H₃O⁺ and H₂O₂ from a dilute bath, whose free energy is +42 kJ/mol by ωB97M-V at 1 mol/L, from three waters round each.", "cluster": {"centre": "Si2", "centre's_charge": 1.7, "centre's_neighbours": [{"atoms": "Si2–Si5", "group": "SiH₃, which leaves", "length_ang": 2.333, "bond_order": 0.93, "charge": 0.36}, {"atoms": "Si2–F1", "group": "F", "length_ang": 1.603, "bond_order": 0.65, "charge": -0.58, "hydrogen_bonds_accepted": 0, "angle_from_the_leaving_atom": 114}, {"atoms": "Si2–F3", "group": "F", "length_ang": 1.603, "bond_order": 0.65, "charge": -0.58, "hydrogen_bonds_accepted": 0, "angle_from_the_leaving_atom": 114}, {"atoms": "Si2–F4", "group": "F", "length_ang": 1.603, "bond_order": 0.65, "charge": -0.58, "hydrogen_bonds_accepted": 0, "angle_from_the_leaving_atom": 114}], "highest_filled_eV": -11.341, "lowest_empty_eV": 0.839}, "etchant_with_its_waters": {"molecules": "H₂O₂ + Cl⁻ + H₃O⁺ + 2 H₂O", "highest_filled_eV": -9.955}}, "mechanism": "oxidation in several steps", "lowest_path_found": [{"point": "the reactants' complex", "molecules": "Si₂H₃F₃ + H₂O₂ + Cl⁻ + H₃O⁺ + 2 H₂O", "free_energy_at_25_C_kJ_per_mol": {"ωB97M-V": 22.1, "PBE0-D3(BJ)": 25.1, "r²SCAN-D4": 22.6, "LC-ωPBE-D3(BJ)": 23.8, "CCSD(T)": 25.9, "ωB97M-V in C-PCM": 29.9}, "energy_without_thermal_terms_by_ωB97M-V_kJ_per_mol": -27.5, "centre": "Si2", "centre's_charge": 1.64, "centre's_neighbours": [{"atoms": "Si2–Si5", "group": "SiH₃, which leaves", "length_ang": 2.331, "bond_order": 0.94, "charge": 0.36}, {"atoms": "Si2–F1", "group": "F", "length_ang": 1.603, "bond_order": 0.65, "charge": -0.57, "hydrogen_bonds_accepted": 0, "angle_from_the_leaving_atom": 118}, {"atoms": "Si2–F3", "group": "F", "length_ang": 1.616, "bond_order": 0.62, "charge": -0.59, "hydrogen_bonds_accepted": 0, "angle_from_the_leaving_atom": 109}, {"atoms": "Si2–F4", "group": "F", "length_ang": 1.612, "bond_order": 0.62, "charge": -0.56, "hydrogen_bonds_accepted": 1, "angle_from_the_leaving_atom": 117}]}, {"point": "saddle 1", "what": "Between the two ends of its descents, Si2–O6 forms and H22 moves from O6 to O11.", "unstable_mode_per_cm": "411i", "that_mode_mostly_changes": ["O11–H22", "O6–H22"], "free_energy_at_25_C_kJ_per_mol": {"ωB97M-V": 44.8, "PBE0-D3(BJ)": 43.7, "r²SCAN-D4": 34.6, "LC-ωPBE-D3(BJ)": 42.9, "CCSD(T)": 52.7, "ωB97M-V in C-PCM": 53.1}, "energy_without_thermal_terms_by_ωB97M-V_kJ_per_mol": -5.1, "note": "By ωB97M-V, with the thermal terms, it lies under a neighbouring minimum, and so is no barrier from that side.", "centre": "Si2", "centre's_charge": 1.64, "centre's_neighbours": [{"atoms": "Si2–Si5", "group": "SiH₃, which leaves", "length_ang": 2.344, "bond_order": 0.91, "charge": 0.32}, {"atoms": "Si2–F1", "group": "F", "length_ang": 1.673, "bond_order": 0.54, "charge": -0.63, "hydrogen_bonds_accepted": 0, "angle_from_the_leaving_atom": 94}, {"atoms": "Si2–F3", "group": "F", "length_ang": 1.641, "bond_order": 0.59, "charge": -0.58, "hydrogen_bonds_accepted": 1, "angle_from_the_leaving_atom": 121}, {"atoms": "Si2–F4", "group": "F", "length_ang": 1.631, "bond_order": 0.6, "charge": -0.59, "hydrogen_bonds_accepted": 0, "angle_from_the_leaving_atom": 126}, {"atoms": "Si2–O6", "group": "OH(O)", "length_ang": 1.949, "bond_order": 0.37, "charge": -0.42, "hydrogen_bonds_accepted": 0, "angle_from_the_leaving_atom": 91}], "other_changing_bonds": [{"atoms": "O6–H22", "length_ang": 1.203, "bond_order": 0.42}, {"atoms": "O11–H22", "length_ang": 1.215, "bond_order": 0.41}]}, {"point": "intermediate 1", "what": "an adduct", "molecules": "Si₂H₄O₂F₃⁻ + Cl⁻ + 2 H₃O⁺ + H₂O", "free_energy_at_25_C_kJ_per_mol": {"ωB97M-V": 50.8, "PBE0-D3(BJ)": 48.4, "r²SCAN-D4": 36.9, "LC-ωPBE-D3(BJ)": 50.8, "CCSD(T)": 58.6, "ωB97M-V in C-PCM": 61.3}, "energy_without_thermal_terms_by_ωB97M-V_kJ_per_mol": -6.4, "centre": "Si2", "centre's_charge": 1.64, "centre's_neighbours": [{"atoms": "Si2–Si5", "group": "SiH₃, which leaves", "length_ang": 2.357, "bond_order": 0.88, "charge": 0.29}, {"atoms": "Si2–F1", "group": "F", "length_ang": 1.694, "bond_order": 0.51, "charge": -0.64, "hydrogen_bonds_accepted": 0, "angle_from_the_leaving_atom": 89}, {"atoms": "Si2–F3", "group": "F", "length_ang": 1.659, "bond_order": 0.56, "charge": -0.57, "hydrogen_bonds_accepted": 1, "angle_from_the_leaving_atom": 126}, {"atoms": "Si2–F4", "group": "F", "length_ang": 1.634, "bond_order": 0.6, "charge": -0.6, "hydrogen_bonds_accepted": 0, "angle_from_the_leaving_atom": 125}, {"atoms": "Si2–O6", "group": "O(O)", "length_ang": 1.82, "bond_order": 0.49, "charge": -0.5, "hydrogen_bonds_accepted": 1, "angle_from_the_leaving_atom": 88}]}, {"point": "saddle 2", "what": "Between the two ends of its descents, Si2–O6 forms, Si5–O7 forms, Si2–Si5 breaks and O6–O7 breaks.", "unstable_mode_per_cm": "316i", "that_mode_mostly_changes": ["O6–O7", "Si5–O7"], "free_energy_at_25_C_kJ_per_mol": {"ωB97M-V": 64.1, "PBE0-D3(BJ)": 55.9, "r²SCAN-D4": 29.0, "LC-ωPBE-D3(BJ)": 76.2, "CCSD(T)": 67.1, "ωB97M-V in C-PCM": 73.1}, "energy_without_thermal_terms_by_ωB97M-V_kJ_per_mol": 17.1, "centre": "Si2", "centre's_charge": 1.72, "centre's_neighbours": [{"atoms": "Si2–Si5", "group": "SiH₃, which leaves", "length_ang": 2.408, "bond_order": 0.74, "charge": 0.32}, {"atoms": "Si2–F1", "group": "F", "length_ang": 1.633, "bond_order": 0.6, "charge": -0.6, "hydrogen_bonds_accepted": 0, "angle_from_the_leaving_atom": 126}, {"atoms": "Si2–F3", "group": "F", "length_ang": 1.635, "bond_order": 0.6, "charge": -0.6, "hydrogen_bonds_accepted": 0, "angle_from_the_leaving_atom": 127}, {"atoms": "Si2–F4", "group": "F", "length_ang": 1.678, "bond_order": 0.52, "charge": -0.63, "hydrogen_bonds_accepted": 0, "angle_from_the_leaving_atom": 88}, {"atoms": "Si2–O6", "group": "OH₂(O)", "length_ang": 2.823, "bond_order": 0.04, "charge": -0.34, "hydrogen_bonds_accepted": 0, "angle_from_the_leaving_atom": 107}, {"atoms": "Si2–O7", "group": "O(O)", "length_ang": 1.741, "bond_order": 0.58, "charge": -0.54, "hydrogen_bonds_accepted": 0, "angle_from_the_leaving_atom": 77}], "other_changing_bonds": [{"atoms": "Si5–O7", "length_ang": 2.622, "bond_order": 0.14}, {"atoms": "O6–O7", "length_ang": 1.579, "bond_order": 0.8}]}, {"point": "the products' complex", "molecules": "Si₂H₅O₂F₃ + Cl⁻ + H₃O⁺ + 2 H₂O", "free_energy_at_25_C_kJ_per_mol": {"ωB97M-V": -517.5, "PBE0-D3(BJ)": -493.6, "r²SCAN-D4": -512.8, "LC-ωPBE-D3(BJ)": -509.1, "CCSD(T)": -525.0, "ωB97M-V in C-PCM": -517.7}, "energy_without_thermal_terms_by_ωB97M-V_kJ_per_mol": -581.2, "centre": "Si2", "centre's_charge": 2.04, "centre's_neighbours": [{"atoms": "Si2–Si5", "group": "SiH₃(O), which leaves", "length_ang": 3.019, "bond_order": 0, "charge": 1.02}, {"atoms": "Si2–F1", "group": "F", "length_ang": 1.621, "bond_order": 0.61, "charge": -0.59, "hydrogen_bonds_accepted": 0}, {"atoms": "Si2–F3", "group": "F", "length_ang": 1.623, "bond_order": 0.61, "charge": -0.59, "hydrogen_bonds_accepted": 0}, {"atoms": "Si2–F4", "group": "F", "length_ang": 1.671, "bond_order": 0.55, "charge": -0.61, "hydrogen_bonds_accepted": 0}, {"atoms": "Si2–O6", "group": "OH₂", "length_ang": 1.839, "bond_order": 0.45, "charge": -0.7, "hydrogen_bonds_accepted": 0}, {"atoms": "Si2–O7", "group": "O(Si)", "length_ang": 1.659, "bond_order": 0.67, "charge": -1.0, "hydrogen_bonds_accepted": 1}]}], "barrier": {"at_25_C_kJ_per_mol": {"ωB97M-V": 64.1, "PBE0-D3(BJ)": 55.9, "r²SCAN-D4": 36.9, "LC-ωPBE-D3(BJ)": 76.2, "CCSD(T)": 67.1, "ωB97M-V in C-PCM": 73.1}, "range_over_the_methods_kJ_per_mol": 39.3, "that_range_as_percent_of_ωB97M-V's_barrier": 61, "by_ωB97M-V_it_runs": "from the separate reactants to saddle 2", "its_parts_by_ωB97M-V_kJ_per_mol": {"energy_in_a_vacuum": 98.9, "the_continuum": -81.8, "zero_point_energy": -4.6, "thermal_enthalpy": 0.6, "minus_T_times_entropy": 51.0}, "the_same_rise_by_the_structures'_B3LYP-D4_kJ_per_mol": 52.5}, "rates": [{"celsius": 25, "barrier_by_ωB97M-V_kJ_per_mol": 64.1, "log10_of_the_rate_per_second_with_1_mol_per_L_of_etchant_with_its_parts_together": {"ωB97M-V": 1.6, "PBE0-D3(BJ)": 3.0, "r²SCAN-D4": 6.3, "LC-ωPBE-D3(BJ)": -0.6, "CCSD(T)": 1.0, "ωB97M-V in C-PCM": 0.0}}, {"celsius": 80, "barrier_by_ωB97M-V_kJ_per_mol": 74.1, "log10_of_the_rate_per_second_with_1_mol_per_L_of_etchant_with_its_parts_together": {"ωB97M-V": 1.9, "PBE0-D3(BJ)": 3.1, "r²SCAN-D4": 5.9, "LC-ωPBE-D3(BJ)": 0.1, "CCSD(T)": 1.5, "ωB97M-V in C-PCM": 0.6}}], "net_reaction": {"about": "That bond's reaction with the neutral reagent, between separate molecules in the continuum with no explicit water, each at 1 mol/L but for water, which is pure. The path's own products may differ from these, as by taking up water. Against eight measured equilibria, ωB97M-V's net reactions are 28 kJ/mol (109%) too favourable for the four in which HF replaces a borate's OH, and 6 (47%) off on average for the rest.", "smiles": "F[Si](F)(F)[SiH3] + OO >> F[Si](F)(F)O[SiH3] + O", "free_energy_at_25_C_kJ_per_mol": {"ωB97M-V": -533.8, "PBE0-D3(BJ)": -510.5, "r²SCAN-D4": -526.3, "LC-ωPBE-D3(BJ)": -523.2, "CCSD(T)": -548.0, "ωB97M-V in C-PCM": -536.7}, "energy_without_thermal_terms_by_ωB97M-V_kJ_per_mol": -551.9}, "starts_in_the_search": 9261, "series": ["Si–SiH₃, with F or SiH₃ on the centre, in which what changes is the number of SiH₃ groups on the centre", "Si–SiH₃, with H or F on the centre, in which what changes is the number of F groups on the centre", "Si–SiH₃, with OH or F on the centre, in which what changes is the number of F groups on the centre", "MF₃–M′H₃, in which what changes is the elements M and M′", "SiF₃ bound to a larger piece of Si or SiGe, in which what changes is the group that leaves", "SiF₃ bound to a substituted Si, in which what changes is the group that leaves", "SiF₃ bound to a dopant, in which what changes is the group that leaves", "SiF₃–SiH₃ with each etchant"], "structures_ang": {"the separate cluster": ["F 1.771 1.424 -0.032", "Si 0.214 1.066 0.100", "F -0.516 1.972 -1.004", "F -0.239 1.682 1.509", "Si -0.243 -1.211 -0.113", "H 0.232 -1.633 -1.451", "H 0.488 -1.914 0.967", "H -1.707 -1.386 0.023"], "the reactants' complex": ["F 1.736 1.689 -1.334", "Si 1.917 0.153 -0.913", "F 2.471 -0.511 -2.278", "F 0.434 -0.473 -0.824", "Si 3.376 -0.351 0.833", "O -0.605 -1.857 1.587", "O -1.277 -0.656 1.996", "Cl 0.807 1.527 1.804", "O -2.238 -1.207 -2.020", "O -2.731 0.280 0.020", "O -1.401 2.437 -0.209", "H 3.966 0.897 1.361", "H 2.660 -1.130 1.863", "H 4.449 -1.190 0.235", "H -0.435 -1.706 0.636", "H -0.547 0.037 2.027", "H -2.247 -0.141 0.801", "H -2.619 -2.098 -1.944", "H -1.276 -1.343 -2.017", "H -2.230 1.174 -0.141", "H -2.565 -0.323 -0.792", "H -1.004 2.547 -1.088", "H -0.642 2.244 0.397"], "saddle 1": ["F -2.658 -0.551 -2.469", "Si -1.611 0.136 -1.358", "F -0.692 -1.220 -1.268", "F -2.744 0.180 -0.185", "Si -1.011 1.912 -2.765", "O -0.510 0.872 0.071", "O 0.845 1.020 -0.366", "Cl 2.140 -0.045 3.645", "O 0.880 -2.854 0.392", "O 2.352 -0.841 0.797", "O -0.565 -0.099 2.284", "H -0.474 3.081 -2.028", "H -2.210 2.335 -3.533", "H 0.013 1.432 -3.729", "H 1.775 -1.705 0.679", "H 1.061 1.935 -0.102", "H 0.311 -0.047 2.771", "H 0.438 -3.164 1.199", "H 0.175 -2.454 -0.152", "H 1.838 -0.112 0.338", "H 2.354 -0.601 1.788", "H -0.500 0.388 1.173", "H -1.207 0.403 2.816"], "intermediate 1": ["F -1.884 -0.350 -3.027", "Si -0.894 0.366 -1.854", "F 0.137 -0.933 -1.907", "F -0.379 1.505 -2.905", "Si -2.788 0.566 -0.465", "O 0.094 1.119 -0.523", "O 1.498 1.334 -0.836", "Cl -0.653 -2.114 2.363", "O 1.327 -2.228 0.143", "O 2.973 -0.436 0.632", "O 0.151 0.687 1.939", "H -3.397 -0.778 -0.291", "H -3.765 1.428 -1.182", "H -2.542 1.154 0.876", "H 2.062 -1.490 0.398", "H 1.571 2.305 -0.789", "H -0.474 1.292 2.382", "H 0.645 -2.250 0.896", "H 0.858 -1.870 -0.649", "H 2.525 0.330 0.196", "H 3.005 -0.222 1.578", "H 0.094 0.858 0.897", "H -0.163 -0.274 2.128"], "saddle 2": ["F -2.006 -2.106 -2.011", "Si -1.941 -1.626 -0.452", "F -1.116 -2.779 0.365", "F -3.433 -2.287 -0.062", "Si -2.735 0.478 0.408", "O 0.747 -1.222 -1.214", "O -0.570 -0.570 -0.637", "Cl 1.843 0.981 -2.796", "O 2.112 -1.250 0.947", "O 1.452 1.334 1.604", "O 0.937 2.573 -0.450", "H -1.921 1.702 0.212", "H -2.924 0.278 1.870", "H -4.069 0.711 -0.209", "H 1.335 -1.275 -0.369", "H 1.239 2.044 -1.264", "H 1.176 2.008 0.459", "H 1.793 -1.918 1.578", "H 3.062 -1.425 0.836", "H 1.732 0.404 1.413", "H 2.192 1.748 2.077", "H 1.128 -0.460 -1.797", "H -0.033 2.658 -0.509"], "the products' complex": ["F -0.839 -1.674 -2.562", "Si -0.854 -1.663 -0.941", "F -0.179 -2.820 -0.025", "F -2.327 -2.452 -0.912", "Si -2.927 -0.048 0.546", "O 0.843 -0.965 -1.060", "O -1.428 -0.308 -0.175", "Cl 1.473 1.440 -2.757", "O 2.270 -0.726 1.131", "O 1.569 1.878 1.620", "O -0.055 2.005 -0.271", "H -2.819 1.289 1.167", "H -3.174 -1.077 1.578", "H -3.996 -0.053 -0.475", "H 1.397 -0.873 -0.222", "H -0.571 1.150 -0.205", "H 0.472 1.932 -1.137", "H 1.980 -1.346 1.821", "H 3.209 -0.925 0.986", "H 1.933 0.963 1.530", "H 2.325 2.478 1.515", "H 1.057 -0.201 -1.679", "H 0.644 1.997 0.527"]}, "run_times": ["search by a learned potential (OrbMol-v2) plus a model of solvation, 2 runs (15 to 23 atoms): 351 to 966 s each on 16 vCPUs (AMD EPYC).", "convergence of saddles, with the descents to their ends, by B3LYP-D4 in C-PCM water, in PySCF, 2 runs (23 atoms): 599 to 886 s each on 8 vCPUs (AMD EPYC, Intel Xeon).", "relaxation of the lowest candidates by B3LYP-D4 in C-PCM water, in PySCF, 4 runs (23 atoms): 61 to 450 s each on 8 vCPUs (AMD EPYC).", "vibrations by B3LYP-D4 in C-PCM water, in PySCF, 5 runs (23 atoms): 619 to 954 s each on 16 vCPUs (AMD EPYC, Intel Xeon).", "def2-TZVPD single points in PySCF, in four functionals in SMD water, and in ωB97M-V also in C-PCM and a vacuum, 11 runs (3 to 23 atoms): 18 to 1,526 s each on 4 vCPUs (AMD EPYC, Intel Xeon).", "search by a learned potential (OrbMol-v2) plus a model of solvation, 4 runs (3 to 9 atoms): 10 to 175 s each on 4 vCPUs (AMD EPYC).", "relaxation of the lowest candidates by B3LYP-D4 in C-PCM water, in PySCF, 5 runs (3 to 15 atoms): 17 to 183 s each on 4 vCPUs (AMD EPYC).", "vibrations by B3LYP-D4 in C-PCM water, in PySCF, 5 runs (3 to 15 atoms): 7 to 344 s each on 4 vCPUs (AMD EPYC, Intel Xeon)."]}